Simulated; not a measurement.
{"film": "amorphous In–Ga–Zn oxide (In:Ga:Zn = 1:2:1)", "defect": "one added H", "method": "Plane-wave PAW DFT in VASP 6.6.1, with the potentials In_d, Ga_d_GW, Zn, O and H, at 450 eV, in a periodic amorphous cell of about 72 metal atoms, made self-consistent at the one k-point (¼, ¼, ¼). Each run begins with a rough one in PBEsol, which in a charged cell gives a BRMIX warning, as it starts from neutral atoms. Every run is a single point at a structure that r²SCAN relaxed in our DFT code, in a cell that a learned potential had quenched. A defect's structure is a minimum from a search about one site. It needn't be the lowest there, nor its charge the stable one. The cell has one defect for about 100 O, and a uniform background cancels any charge. Its O are matched to the perfect film's by the least movement, which also names any vacant site, and a distance from the defect is from the nearest of that site and its H. The O K edge is the absorption of X-rays by one O's 1s electron, in the dipole approximation, as the mean of three polarisations. The cell is made self-consistent, without spin, with a whole 1s electron or half of one taken from that O and from the cell, in the meta-GGA r²SCAN or LAK. With that density held, the empty levels are found at four special k-points. A line's energy is its level, plus the cost in total energy of the whole hole in the same functional, plus one constant for each method, which puts crystalline ZnO's highest peak at 537.6 eV, the median of seven published spectra, which span 1.1 eV. Lines are Gaussians, 1 eV wide at half height, and there are no vibrations or excitations of a second electron. Everything is for 528 to 548 eV. The edge is where the cross-section first reaches 0.25 Mb, the mean energy is weighted by it, and a peak is a maximum that stands out by 3% of the highest. An initial-state shift is the depth of r²SCAN's 1s level with no hole, less the mean in the perfect cell. For that, the levels of the half of the atoms that lie furthest from the defect are aligned with the perfect cell's. The O is the hydroxyl's, or at a vacancy the one within 4 Å whose level the vacancy changes most, up or down. It's compared with the O at the same site of the perfect film. A film's spectrum would be the mean over all its O. The initial-state shifts aren't corrected for the charged defect's periodic images or background. In, Ga and Zn count as bonded to O within 2.65, 2.35 and 2.5 Å, and to H within 2.45, 2.2 and 2.25, and H to O within 1.3.", "film's_making": "The film is modelled by 8 cubic, periodic and stoichiometric cells of 171 atoms, with no surface and no hydrogen of their own. A learned potential cooled each from a melt, at 10 K/ps from 1,900 to 700 K, at no pressure. r²SCAN relaxed the cells to zero pressure, though a cube keeps a shear stress of about 1 GPa, and aged them: it put a vacancy (neutral, and +2) or a proton at each O, or a hydride beside each metal atom, relaxed, undid that and relaxed again, and kept any form that was over 0.04 eV lower with no O–O or metal–metal bond. A wider search can still find lower ones. A sputtered or ALD film isn't made so, and its structure may differ.", "known_errors": "At three sites in r²SCAN with a whole hole, a 3×3×3 mesh in place of the four k-points changed the cross-section by 1% on average, and moved the edge and peaks by at most 0.1 eV, though a faint peak can come or go. No larger cell was tried, and no second code has repeated a spectrum.", "lab_check": "Six measured peaks of crystalline β-Ga₂O₃, In₂O₃ and Mg(OH)₂ were compared with our nearest ones. On the scale that we had fixed beforehand, from the highest peaks of ZnO and MgO, r²SCAN's with a whole hole were 1.0 eV off on average, or 30% of the peaks' spacing, which misses our bar of 15%. That matched different peaks of MgO, so after seeing the spectra we set the scale here on ZnO alone. On it the miss is 0.5 eV (15%) with a whole hole in either functional, which is no fresh test. Half a hole does as well on the oxides, but gives no separate first peak in the hydroxide. The heights weren't checked, and we found no measured spectrum of a film like these or of a defect.", "series": "O K edges: added H atoms in amorphous In–Ga–Zn oxide (In:Ga:Zn = 1:2:1)", "cell": {"name": "cell 4, site 84", "atoms_with_no_defect": "In18 Ga36 Zn18 O99", "side_Å": 12.97, "film's_density_g/cm³": 5.66}, "charge": "+1", "hydrogen_is": "a hydroxyl", "atoms_within_4_Å_of_the_defect_or_described_below,_by_their_numbers_in_this_cell,_xyz_in_Å": "H 171: 0.00 0.00 0.00; O 101: 0.72 -0.36 0.59; O 80: -1.39 0.52 -0.72; In 1: -0.41 -0.58 2.38; Ga 43: 2.53 -0.20 0.12; In 16: -0.27 1.60 -2.02; O 164: -2.01 0.65 1.98; O 116: 0.38 2.88 -0.43; O 111: 0.39 -0.35 -2.94; Ga 23: -2.64 1.40 0.40; Ga 34: -0.22 -2.00 -2.25; O 168: -1.92 -2.01 -1.53; O 84: 0.98 -2.97 -1.22; O 103: -1.43 -2.40 1.87; O 87: 2.83 -0.92 -1.60; O 106: 3.01 1.52 0.23; Ga 28: -2.87 -0.43 -1.87; O 85: 1.77 1.88 -2.66; Zn 64: -2.24 -2.96 0.20; O 112: 1.20 -1.72 3.22; Ga 49: 2.45 0.18 -3.06; O 169: 3.47 -1.56 0.99", "about_this_form": ["The film doesn't go back once this defect is undone, so its changes include a lasting rearrangement."], "O": "atom 101", "is": "a hydroxyl's O", "neighbours_(and_how_many_O_each_metal_has)": "Ga at 1.87 Å (4 O), In at 2.13 Å (5 O); H at 1.001 Å", "from_the_defect_Å": 1.0, "in_the_perfect_film": "Ga at 1.86 Å (4 O), Ga at 1.91 Å (4 O), In at 2.14 Å (5 O)", "moved_from_there_Å": 0.35, "initial-state_shift_in_r²SCAN_eV": 0.59, "of_which_the_change_from_the_perfect_film_eV": 0.36, "absorption_in_the_perfect_film": {"cross-section_in_Mb_at_every_0.5_eV_from_528_eV": {"r²SCAN, whole hole": "0.00 0.00 0.00 0.00 0.00 0.00 0.01 0.03 0.12 0.29 0.57 0.94 1.16 1.03 0.84 0.84 0.81 0.85 0.94 0.90 0.78 0.65 0.72 0.81 0.71 0.53 0.42 0.35 0.30 0.29 0.29 0.30 0.31 0.32 0.36 0.41 0.42 0.37 0.33 0.30 0.29", "r²SCAN, half a hole": "0.00 0.00 0.00 0.00 0.00 0.00 0.02 0.06 0.15 0.29 0.48 0.72 0.87 0.86 0.91 0.93 0.93 1.03 1.09 1.08 0.96 0.90 1.02 1.07 0.93 0.75 0.58 0.45 0.41 0.39 0.38 0.38 0.37 0.39 0.45 0.49 0.46 0.41 0.36 0.34 0.36", "LAK, whole hole": "0.00 0.00 0.00 0.00 0.00 0.00 0.01 0.04 0.14 0.31 0.59 0.93 1.10 0.99 0.87 0.87 0.81 0.84 0.90 0.84 0.72 0.63 0.71 0.80 0.69 0.50 0.38 0.32 0.28 0.28 0.28 0.30 0.32 0.33 0.36 0.40 0.40 0.36 0.31 0.28 0.28"}, "peaks_in_eV_(and_Mb)": {"r²SCAN, whole hole": "534.0 (1.17), 537.0 (0.94), 539.5 (0.81), 545.8 (0.43)", "r²SCAN, half a hole": "537.2 (1.10), 539.3 (1.08), 545.5 (0.49)", "LAK, whole hole": "534.0 (1.10), 536.9 (0.90), 539.5 (0.80), 545.8 (0.41)"}, "edge_eV": {"r²SCAN, whole hole": 532.41, "r²SCAN, half a hole": 532.37, "LAK, whole hole": 532.35}, "mean_energy_eV": {"r²SCAN, whole hole": 538.53, "r²SCAN, half a hole": 538.92, "LAK, whole hole": 538.47}}, "absorption_with_the_defect": {"cross-section_in_Mb_at_every_0.5_eV_from_528_eV": {"r²SCAN, whole hole": "0.00 0.00 0.00 0.00 0.00 0.00 0.00 0.00 0.00 0.02 0.08 0.21 0.46 0.74 0.77 0.65 0.63 0.75 0.83 1.01 1.23 1.26 1.23 1.21 1.09 0.96 0.87 0.71 0.54 0.41 0.35 0.34 0.33 0.33 0.32 0.31 0.34 0.36 0.34 0.33 0.35", "r²SCAN, half a hole": "0.00 0.00 0.00 0.00 0.00 0.00 0.00 0.00 0.02 0.04 0.09 0.20 0.37 0.55 0.59 0.57 0.63 0.61 0.63 0.81 0.98 0.99 1.03 1.20 1.24 1.14 1.19 1.23 1.07 0.85 0.69 0.59 0.54 0.46 0.39 0.41 0.45 0.42 0.40 0.41 0.39", "LAK, whole hole": "0.00 0.00 0.00 0.00 0.00 0.00 0.00 0.00 0.00 0.02 0.08 0.19 0.43 0.72 0.79 0.69 0.65 0.77 0.85 0.99 1.23 1.25 1.19 1.18 1.09 0.95 0.83 0.69 0.52 0.39 0.33 0.32 0.32 0.33 0.33 0.32 0.33 0.35 0.33 0.33 0.34"}, "peaks_in_eV_(and_Mb)": {"r²SCAN, whole hole": "534.8 (0.79), 538.3 (1.27)", "r²SCAN, half a hole": "539.8 (1.25), 541.3 (1.24), 546.0 (0.45)", "LAK, whole hole": "534.9 (0.79), 538.3 (1.27)"}, "edge_eV": {"r²SCAN, whole hole": 533.61, "r²SCAN, half a hole": 533.68, "LAK, whole hole": 533.66}, "mean_energy_eV": {"r²SCAN, whole hole": 539.56, "r²SCAN, half a hole": 540.32, "LAK, whole hole": 539.54}}, "change_from_the_perfect_film_eV": {"edge": {"r²SCAN, whole hole": 1.19, "r²SCAN, half a hole": 1.31, "LAK, whole hole": 1.31}, "mean energy": {"r²SCAN, whole hole": 1.03, "r²SCAN, half a hole": 1.41, "LAK, whole hole": 1.07}}, "run_times": ["r²SCAN ground state, with core levels and field gradients, in VASP, 2 runs (171 to 172 atoms): 949 to 1,137 s each on 16 vCPUs (AMD EPYC).", "r²SCAN single point with a core hole, and its absorption at that density, in VASP, 2 runs (171 to 172 atoms): 1,678 to 2,315 s each on 16 vCPUs (Intel Xeon).", "r²SCAN single point with half a core hole, and its absorption at that density, in VASP, 2 runs (171 to 172 atoms): 2,877 to 2,920 s each on 16 vCPUs (AMD EPYC, Intel Xeon).", "LAK single point with a core hole, and its absorption at that density, in VASP, 2 runs (171 to 172 atoms): 1,791 to 3,910 s each on 16 vCPUs (AMD EPYC).", "LAK ground state, with core levels and field gradients, in VASP, 2 runs (171 to 172 atoms): 567 to 1,137 s each on 16 vCPUs (AMD EPYC, Intel Xeon)."]}